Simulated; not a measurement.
{"formula": "DyCoGa", "space_group": "Pnma", "property": "altermagnetism and spin splitting", "method": {"name": "r²SCAN", "program": "Our DFT code and BoltzTraP2 26.3.1", "known_error": "Its classing of a given order agreed with a second analysis for all 137 antiferromagnets in our tests, and r²SCAN overstated the largest splitting by 40% in the one metal that we set against photoemission (Yang et al., arXiv:2405.12575)."}, "notes": ["A mean splitting is over a k-mesh with points where symmetry allows no splitting, which in our tests made it typically 5% too low, and can hide most of a small one.", "The class leaves out the moments of the 4f electrons that are held in the core, and so holds only while those have no order of their own.", "The remaining notes are on the crystal's structure and ground state.", "Dy is calculated as trivalent, with its 4f electrons held in the core, so their moment and levels are left out. Its PAW file is pslibrary's, regenerated with an added f projector that was set by agreement with VASP.", "r²SCAN puts the magnetic metals Cr, Fe and Co too low in energy beside many of their compounds, so one that has been made can seem unstable, most of all where that element is among its competing phases.", "r²SCAN can give a metal moments that are too large, or that the real one lacks, and can choose the wrong order."], "caution": "The crystal's structure or ground state is in some doubt; see the notes after the results.", "values": {"is_altermagnet_without_4f_moments": true, "largest_spin_moment_within_a_sphere_without_4f_moments_μB": 1.42, "wave_type": "d", "mean_splitting_in_the_top_1_eV_of_filled_states_eV": 0.044, "mean_splitting_in_the_bottom_1_eV_of_empty_states_eV": 0.062, "largest_splitting_in_those_filled_states_eV": 0.293, "largest_spin_polarisation_of_a_current_percent": 16, "is_clearly_below_other_sorts_of_order": null, "best_other_order_less_best_altermagnet_meV_per_magnetic_atom": 19}, "structure": {"cell": {"a": 7.194, "b": 4.414, "c": 6.764}, "sites": [["Dy", "4c", 0.023, 0.25, 0.194], ["Co", "4c", 0.3472, 0.25, 0.9305], ["Ga", "4c", 0.1935, 0.25, 0.6064]], "relaxed_in": "r²SCAN", "starting_structure": "a calculated one from the Materials Project"}, "ground_state": {"method": "r²SCAN", "program": "our DFT code", "energy_above_hull_meV_per_atom": 25, "magnetic_order_without_4f_moments": "antiferromagnetic"}, "notes_on_the_results": {"notes": ["In the calculated order, spins are parallel out to 3.25 Å, and opposed in all of the Co–Co pairs at 4.27 Å and in all at 4.35 Å. The real crystal's pattern can be another.", "It is an altermagnet, of d-wave type. No translation or inversion takes one spin's atoms to the other's, but a twofold screw rotation does. So the two spins' bands are split, with a sign that changes across two surfaces through Γ. Of the orders that were searched, the best that isn't an altermagnet lies 22 meV per Co higher. That compares the best order of each sort on the structure and k-points of the search's rougher runs, and so leaves out what each gains by relaxing. An order that alternates from cell to cell is no altermagnet. For each of the 7 distinct ways to double the cell, the one that is most like this order was also run, with no atom moved from this order's own relaxed structure. The lowest of those, which alternates across the (011) planes, lies 19 meV per Co higher. The energy that is given for the best other order counts the lowest of the doubled cells too.", "The splittings leave out spin–orbit coupling, and are between each band and the same band of the other spin at its k-point. The largest splitting found in the top 1 eV of the filled states is 0.29 eV, between −0.32 and −0.03 eV from the Fermi level, at a point near k = (0.33, 0.27, 0.14). Bands are paired in order of energy, which understates a splitting where they cross. By BoltzTraP2, at 300 K and with one relaxation time for both spins, a current is polarised by up to 16%, one way roughly along [2 0 3] and the other way roughly along [2 0 −3]. Here k is in the reciprocal axes of the conventional cell.", "The remaining notes are on the crystal's structure and ground state.", "Learned potentials relaxed some other structures of this formula and put them higher, and DFT didn't calculate them, so one may still be lower."]}, "run_times": {"this_property": ["BoltzTraP2, band interpolation and Boltzmann transport for one spin (12 atoms, 9 bands, 258 irreducible k-points): 3 s on 16 vCPUs (AMD EPYC).", "Our DFT code, r²SCAN single point, 8 runs (spin-polarised): from 18 s (12 atoms, 192 k-points) to 57 s (24 atoms, 96 k-points) on 16 vCPUs (AMD EPYC), summing to 4.9 min.", "Together these used 79 vCPU-minutes."]}}